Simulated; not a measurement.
{"formula": "Y2CoRhB2N2", "space_group": "P-4m2", "property": "electric field gradients and quadrupole couplings", "method": {"name": "r²SCAN", "program": "dft", "known_error": "In our tests on 74 crystals, none a known magnet or with a U, 83 quadrupole couplings lay typically 10% from the measured ones, but small ones can be far off, and in four salts with nearly degenerate d orbitals Fe's Mössbauer splittings were mostly 1.6 to 3 times too large."}, "notes": ["The gradients are for atoms at rest. Vzz is the tensor's principal value of largest size. A coupling is the size of eQVzz/h, for the isotope's tabulated quadrupole moment Q (Stone, IAEA, INDC(NDS)-0833, 2021).", "The gradients are those of the magnetic state, whose order, uneven filling of the orbitals or slight distortion can give a site a gradient or an asymmetry that the structure's symmetry forbids. Where it makes a site's atoms differ, the largest is given. An NQR line leaves out the hyperfine field of that order, which would split it."], "caution": "Some of these results are doubtful; see the notes after them.", "values": {"sites": {"Y": {"Vzz_1e21_V_per_m2": -7.06, "asymmetry": 0.06}, "Co": {"Vzz_1e21_V_per_m2": 4.96, "asymmetry": 0.0, "isotope": "59Co", "quadrupole_coupling_size_MHz": 50.3, "highest_NQR_line_MHz": 10.8}, "Rh": {"Vzz_1e21_V_per_m2": 11.8, "asymmetry": 0.0}, "B": {"Vzz_1e21_V_per_m2": -0.9, "asymmetry": 0.15, "Vzz_axis": "along c (towards a neighbouring N)", "isotope": "11B", "quadrupole_coupling_size_MHz": 0.884, "highest_NQR_line_MHz": 0.444}, "N": {"Vzz_1e21_V_per_m2": 0.18, "asymmetry": 0.88, "isotope": "14N", "quadrupole_coupling_size_MHz": 0.091, "highest_NQR_line_MHz": 0.089}}}, "structure": {"cell": {"a": 3.559, "c": 7.515}, "sites": [["Y", "2g", 0, 0.5, 0.3355], ["Co", "1a", 0, 0, 0], ["Rh", "1b", 0.5, 0.5, 0], ["B", "2g", 0, 0.5, 0.8452], ["N", "2g", 0, 0.5, 0.6453]], "relaxed_in": "r²SCAN", "starting_structure": "a calculated one from the Open Quantum Materials Database"}, "ground_state": {"method": "r²SCAN", "program": "dft", "energy_above_hull_meV_per_atom": 1, "magnetic_order": "ferromagnetic", "kind_of_order_is_decided_in_this_method": false}, "notes_on_the_results": {"notes": ["By Löwdin's projections, B's p orbital along the axis of Vzz holds 0.84 electrons, and the two across it 0.86 each on average. These counts move charge from anions to cations, so they compare only between sites with like neighbours, and to about 0.03 electron. In our tests an imbalance of under 0.2 electron followed the gradient poorly.", "At Y, Co, Rh and N, a coarser mesh of k-points may change the gradient by up to a quarter, or by 0.04 × 10²¹ V/m² where it is small.", "Where the asymmetry is near 1, Vzz's sign and axis say little.", "The remaining notes are on the crystal's structure and ground state.", "The magnetic order is undecided, since the lowest states are too close to rank with confidence. DFT often gives a metal weak moments that the real one lacks, so this one's may not be real."]}, "run_times": {"this_property": ["r²SCAN single point with electric field gradients, 2 runs (8 atoms, spin-polarised): 39 s (1,960 k-points) and 73 s (4,046 k-points) on 16 vCPUs (AMD EPYC).", "r²SCAN single point (8 atoms, 968 k-points, spin-polarised): 2.1 min on 4 vCPUs (AMD EPYC).", "Together these used 38 vCPU-minutes."]}}